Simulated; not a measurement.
{"formula": "TaNi6In", "space_group": "P4/mmm", "property": "optical response and colour of a metal", "method": {"name": "r²SCAN", "program": "dft", "known_error": "In our tests on 21 metals, its reflectance near 633 nm missed the measured one by 4 percentage points in the median, but by 19 to 28 in copper, TiN and AuAl₂, and in an earlier test by 38 in VN."}, "notes": ["The spectrum is that of independent particles, without local fields or spin–orbit coupling. The free electrons' damping isn't calculated, but taken as 0.1 eV. The transitions between bands are smeared by 0.1 eV, and their lifetimes, which would smooth peaks and dips, are left out.", "A reflectance is a flat surface's at normal incidence, and the colour is that of its mirror reflection in daylight. They and ε are means over polarisations. The film is free-standing and has that mean ε, and the sunlight is AM1.5G. The sphere is far smaller than the wavelength, and a value for a range is a mean over photon energy.", "The lowest plasmon is taken as the first energy at which ε₁ rises through zero with an ε₂ under 2, or under 5 if that zero is sharp. The strongest peak of energy loss can lie far higher. Over 8 eV ε₁ often grazes zero, so the plasmon can be many eV wide, and another zero could have counted. Its energy hasn't been tested against measurement."], "structure": {"cell": {"a": 3.661, "c": 7.322}, "sites": [["Ta", "1a", 0, 0, 0], ["Ni", "1c", 0.5, 0.5, 0], ["Ni", "1d", 0.5, 0.5, 0.5], ["Ni", "4i", 0, 0.5, 0.2402], ["In", "1b", 0, 0, 0.5]], "relaxed_in": "r²SCAN", "starting_structure": "a calculated one, made by putting other elements into a structure from the Materials Project or the Crystallography Open Database and relaxing it with the learned potential PET-OMat"}, "values": {"unscreened_plasma_energy_of_free_electrons_eV": 2.36, "least_unscreened_plasma_energy_over_polarisations_eV": 2.23, "polarisation_of_plasmon_and_onset": "none, as they are those of the mean ε", "lowest_plasmon_eV": 15.02, "interband_onset_eV": null, "reflectance_percent": {"450 nm": 57, "550 nm": 61, "633 nm": 68, "650 nm": 69}, "permittivity_at_633_nm": {"ε1": -12, "ε2": 30}, "interband_ε2": {"0.5 eV": 9.0, "0.75 eV": 35, "1 eV": 79, "1.25 eV": 59, "1.5 eV": 58, "2 eV": 28, "3 eV": 16, "5 eV": 8.6}, "plasmonic_quality_−ε1/ε2_at_633_nm": 0.4, "colour_CIELAB": {"L*": 83, "a*": 4, "b*": 5, "C*": 6}, "sunlight_absorbed_by_an_opaque_piece_percent": 35, "daylight_through_a_10_nm_film_percent": 18, "width_of_hyperbolic_range_eV": 0.0, "absorption_of_a_small_sphere_in_water_um2_per_um3": {"400 to 700 nm": 13, "700 to 1350 nm": 2.3}, "mean_interband_ε2_from_800_to_2500_nm": 51}, "ground_state": {"method": "r²SCAN", "program": "dft", "energy_above_hull_meV_per_atom": 0, "magnetic_order": "none"}, "notes_on_the_results": {"notes": ["The free electrons' plasma energy is 2.36 eV (2.4 across c and 2.2 along c). The mean ε₁ first rises through zero at 0.29 eV, but with an ε₂ of 23 that is too damped to count as a plasmon. The lowest zero that is sharp, or has little loss, is the plasmon at 15.02 eV.", "Up to 8 eV, the mean ε₂ of the transitions between bands has a local peak of 78 at 1.0 eV. It is already over 1 at 0.3 eV, the lowest energy that is looked at, so no onset is given. A clear window, in which it stays under 1 just above the plasmon, is looked for only where the plasmon lies under 5 eV.", "At 633 nm, depending on the polarisation, it reflects 67% across c and 70% along c, a contrast of 4 points by the unrounded values.", "The absorption of a small sphere of it in water has no strong, clear peak between 0.5 and 5 eV, but rises to 62 μm² per μm³ by 5 eV. The sphere's plasmon needs ε₁ near −3.5 and a small ε₂."]}, "run_times": {"this_property": ["r²SCAN single point with independent-particle optics (8 atoms, 576 k-points, 67 empty bands, k·p interpolation between the k-points): 16 min on 4 vCPUs (AMD EPYC)."]}}